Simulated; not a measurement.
{"formula": "Ba2Ag4Sn5", "space_group": "Immm", "property": "optical response and colour of a metal", "method": {"name": "r²SCAN", "program": "dft", "known_error": "In our tests on 21 metals, its reflectance near 633 nm missed the measured one by 4 percentage points in the median, but by 19 to 28 in copper, TiN and AuAl₂, and in an earlier test by 38 in VN."}, "notes": ["The spectrum is that of independent particles, without local fields or spin–orbit coupling. The free electrons' damping isn't calculated, but taken as 0.1 eV. The transitions between bands are smeared by 0.1 eV, and their lifetimes, which would smooth peaks and dips, are left out.", "A reflectance is a flat surface's at normal incidence, and the colour is that of its mirror reflection in daylight. They and ε are means over polarisations. The film is free-standing and has that mean ε, and the sunlight is AM1.5G. The sphere is far smaller than the wavelength, and a value for a range is a mean over photon energy.", "r²SCAN puts the filled d bands of Ag too high, so any transitions from them begin too low, in a true metal by some tenths of an eV.", "The lowest plasmon is taken as the first energy at which ε₁ rises through zero with an ε₂ under 2, or under 5 if that zero is sharp. The strongest peak of energy loss can lie far higher. Over 8 eV ε₁ often grazes zero, so the plasmon can be many eV wide, and another zero could have counted. Its energy hasn't been tested against measurement."], "values": {"unscreened_plasma_energy_of_free_electrons_eV": 4.12, "least_unscreened_plasma_energy_over_polarisations_eV": 3.01, "polarisation_of_plasmon_and_onset": "along a", "lowest_plasmon_eV": 10.95, "interband_onset_eV": null, "reflectance_percent": {"450 nm": 58, "550 nm": 60, "633 nm": 61, "650 nm": 62}, "permittivity_at_633_nm": {"ε1": -6.6, "ε2": 18}, "interband_ε2": {"0.5 eV": 95, "0.75 eV": 53, "1 eV": 29, "1.25 eV": 22, "1.5 eV": 19, "2 eV": 17, "3 eV": 10, "5 eV": 5.4}, "plasmonic_quality_−ε1/ε2_at_633_nm": 0.37, "colour_CIELAB": {"L*": 82, "a*": 1, "b*": 2, "C*": 2}, "sunlight_absorbed_by_an_opaque_piece_percent": 35, "daylight_through_a_10_nm_film_percent": 27, "width_of_hyperbolic_range_eV": 0.0, "absorption_of_a_small_sphere_in_water_um2_per_um3": {"400 to 700 nm": 18, "700 to 1350 nm": 5.1}, "mean_interband_ε2_from_800_to_2500_nm": 39}, "structure": {"cell": {"a": 6.388, "b": 9.318, "c": 10.004}, "sites": [["Ba", "4g", 0, 0.2328, 0], ["Ag", "8l", 0, 0.2427, 0.3504], ["Sn", "2b", 0, 0.5, 0.5], ["Sn", "8m", 0.2484, 0, 0.2781]], "relaxed_in": "r²SCAN", "starting_structure": "a calculated one from the Alexandria database"}, "ground_state": {"method": "r²SCAN", "program": "dft", "energy_above_hull_meV_per_atom": 117, "magnetic_order": "none"}, "notes_on_the_results": {"notes": ["The free electrons' plasma energy is 4.12 eV (5.4 along a, 3.6 along b and 3.0 along c). The plasmon is given for light polarised along a, where the crystal conducts best. With the transitions between bands, the lowest plasmon lies at 10.95 eV, where that polarisation's ε₁ rises through zero and ε₂, with the free electrons' part, is 0.84.", "For light polarised along a, the ε₂ of the transitions between bands is already over 1 at 0.3 eV, the lowest energy that is looked at, so no onset is given. A clear window, in which it stays under 1 just above the plasmon, is looked for only where the plasmon lies under 5 eV.", "At 633 nm, by axis, ε is −12 + 15i along a, −5.3 + 16i along b and −2.4 + 22i along c. Depending on the polarisation, it reflects 69% along a, 58% along b and 57% along c, a contrast of 11 points by the unrounded values.", "The absorption of a small sphere of it in water has no strong, clear peak between 0.5 and 5 eV, but rises to 102 μm² per μm³ by 5 eV. The sphere's plasmon needs ε₁ near −3.5 and a small ε₂.", "From 1.53 eV to 1.85 eV, ε₁ is negative for one polarisation and positive for another. But to count as hyperbolic it has to be larger in size than ε₂ in both, and no such range is 0.05 eV wide. Within that stretch it comes nearest at 1.72 eV, where ε is −17 + 14i along a, −4.5 + 20i along b and 2.1 + 21i along c."]}, "run_times": {"this_property": ["r²SCAN single point with independent-particle optics (11 atoms, 256 k-points, 128-point k-mesh for the optics, 176 bands, k·p interpolation between the k-points): 4.5 min on 4 vCPUs (Intel Xeon)."]}}